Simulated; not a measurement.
{"property": "hyperfine couplings of a paramagnetic defect, as ESR and ENDOR would see them", "host": "bulk hexagonal BN", "formula": "BN", "defect": "C on a site of B next to a vacancy of N", "symbol": "C_B–v_N", "charge": 1, "spin_S": "1/2", "method": "Every coupling is calculated by DFT, and not measured, in the plane-wave PAW program VASP 6.6.1 (a patched build), with the tensors as in Szász, Hornos, Marsman and Gali (Phys. Rev. B 88, 075202). Each is under its method's name: the screened hybrid HSE06; DD-PBE0, an unscreened hybrid with a share of 1/ε∞ = 0.262 of exact exchange (with ε∞ from r²SCAN in our DFT code); the meta-GGA r²SCAN; or the GGA PBEsol. With less exact exchange a trapped carrier tends to spread further. The cell has 168 sites, on the measured lattice (Wyckoff, Crystal Structures, volume 1, 1963), with the Γ point alone, a cutoff of 400 eV and the PAW files B, C and N. The starting structure and the spin came from an earlier search over sites, shapes and spins, in r²SCAN and HSE06 in our DFT code. HSE06 relaxed it at that spin, aiming at forces under 0.05 eV/Å. Each method was then made self-consistent at that one structure and spin, from HSE06's orbitals. The contact term includes VASP's perturbative term for the core's polarisation at B, C and N, which VASP finds with a GGA's potential in every method. The calculation is scalar-relativistic, with no spin–orbit coupling, and so has no g shift and no orbital term. It has no vibrations either. Nuclear spins, moments and abundances are from EasySpin's table, after Stone (IAEA INDC(NDS)-0658 and 0650).", "lab_check": "For nuclei other than transition-metal guests' own, the method passed its check against 73 measured couplings of 45 centres: HSE06's median error in a coupling's size was 7%, with 65 within 30%. DD-PBE0's was 7%, r²SCAN's 10% and PBEsol's 19%. HSE06's median error in 16 measured quadrupole couplings' sizes was 8%, and 58 of 71 centres had the point group of their source's model. Signs weren't checked, and many of the measured values were read from abstracts or from others' tables. Another 8 measured centres have no finished calculation.", "known_error": "In tests in HSE06 on a few centres, the largest coupling of the atom with the most spin changed by up to 7% in a cell twice as large (5 centres, in SiC, AlN, Si₃N₄ and HfO₂), by up to 3% with a higher cutoff and finer grids (9 centres), and by under 1% when relaxed further (10). In the first two of those tests, weaker couplings changed by up to 11% and 6%. All of those were at the Γ point. For five more centres in smaller cells of InGaZnO₄, In₂O₃ and ZnO, three of them at a mean-value point, the higher cutoff and finer grids changed none by over 4%. In narrower gaps the spin reaches further, and the errors are larger: for Se⁺ in Si, in PBEsol, 512 sites on a mesh changed the nearest Si's coupling by about 20%, and a weaker one by over a factor of two. Each PAW file was tested on a few small radicals or free ions, against all-electron X2C in PySCF in the same functional, with the coupling's operator by our own code. Each isotope below has VASP's error in a for the worst test with s-like spin, and for the worst with pure p or d spin, whose a comes from polarisation alone, where there was such a test. Those errors are percentages of the all-electron HSE06 value, and a positive one lies on the side away from zero. With p or d spin, much of r²SCAN's and PBEsol's difference from HSE06 in a is this error in the core's treatment, so b and the atoms' spins compare the functionals more fairly. The field gradients weren't tested in that way. Quadrupole couplings of B, Zn, Ga, Ge and In may be somewhat off. Searching 61 defects again, with three times the random moves, found a lower state at 7 of their 183 stable charges (4%).", "definitions": "Couplings are for H = S·A·I, with the state's whole spin S, and include the sign of the isotope's magnetic moment. The isotropic part a is the contact term. The axial part b is half of the dipolar principal value of largest size, so an axial tensor has a + 2b along its axis and a − b across it. At g = 2, 28.0 MHz splits a line by 1 mT. Vzz is the electric field gradient's principal value of largest size, and η is |Vxx − Vyy|/|Vzz|. In the methods other than HSE06, b and Vzz are from the principal values whose axes lie nearest to HSE06's. An atom's spin is the net spin, in electrons, of all the space that is nearer to it than to any other atom, so a vacancy's is shared among its neighbours. The parts by angular momentum are those within its PAW sphere, which misses much of a diffuse orbital and can take in some of a neighbour's. Places are in Å from the defect's middle. They and the axes are in the Cartesian frame of the primitive cell below. A small v is a vacancy.", "structure_in_HSE06": {"in_words": "One C lies on a 3-fold site of B, with 2 N at 1.32 Å. A 3-fold site of N is empty, 1.63 Å from the C.", "atoms_as_element_x_y_z_spin": ["C -0.70 0.42 0.00 0.58", "N -1.80 -0.30 0.00 0.02", "N -0.63 1.74 0.00 0.02", "B 0.84 -1.75 -0.01 0.13", "B 1.92 0.14 -0.01 0.13"]}, "spin_on_all_atoms_by_element": {"HSE06": {"B": 0.35, "C": 0.58, "N": 0.07}, "DD-PBE0": {"B": 0.35, "C": 0.58, "N": 0.07}, "r²SCAN": {"B": 0.36, "C": 0.58, "N": 0.06}, "PBEsol": {"B": 0.38, "C": 0.54, "N": 0.09}}, "isotopes": {"¹³C": {"I": "1/2", "γ/2π_MHz/T": 10.708, "natural_abundance_percent": 1.07, "tests_on_radicals": {"with s-like spin": {"all_electron_a_in_HSE06_MHz": 288, "VASP's_error_percent": {"HSE06": 1, "r²SCAN": 9, "PBEsol": 5}}, "with pure p spin": {"all_electron_a_in_HSE06_MHz": 83.2, "VASP's_error_percent": {"HSE06": 5, "r²SCAN": 40, "PBEsol": 19}}, "VASP's_error_in_b_in_HSE06_percent": 3}}, "¹¹B": {"I": "3/2", "γ/2π_MHz/T": 13.663, "Q_barn": 0.04059, "natural_abundance_percent": 80.1, "tests_on_radicals": {"with s-like spin": {"all_electron_a_in_HSE06_MHz": 375, "VASP's_error_percent": {"HSE06": 1, "r²SCAN": 2, "PBEsol": 4}}, "with pure p spin": {"all_electron_a_in_HSE06_MHz": -22.0, "VASP's_error_percent": {"HSE06": 99, "r²SCAN": -81, "PBEsol": 5}}, "VASP's_error_in_b_in_HSE06_percent": 2}}, "¹⁴N": {"I": "1", "γ/2π_MHz/T": 3.078, "Q_barn": 0.02044, "natural_abundance_percent": 99.632, "tests_on_radicals": {"with s-like spin": {"all_electron_a_in_HSE06_MHz": 127, "VASP's_error_percent": {"HSE06": 2, "r²SCAN": 13, "PBEsol": 5}}, "with pure p spin": {"all_electron_a_in_HSE06_MHz": 26.2, "VASP's_error_percent": {"HSE06": 6, "r²SCAN": 67, "PBEsol": 22}}, "VASP's_error_in_b_in_HSE06_percent": 3}}}, "about_the_shells": "No symmetry was imposed on the runs. The approximate point group has those of the crystal's operations that keep the nearby atoms within 0.07 Å (0.2 Å in a flexible network, if its bonds match), and the main spins and their couplings within 15%, in HSE06 or on a mesh if one was run. Spins and tensors are averaged over it, since the supercell and its k-point often have less symmetry than the defect. Where they split like nuclei by more than that, the group found is too low. A shell is the nuclei of one element that lie about as far from the defect's middle and whose principal values match within about 5% of the largest, by symmetry or by chance. Its values are their mean, and its place, neighbours and axis are those of one of them. Only the defect's own atoms, those with the most spin and the most strongly coupled are given, and none that lies nearly as close to the defect's image in the next cell. The values are for one frozen structure, whose spin can be gathered on fewer atoms than ESR finds. A real centre that hops or tunnels between like distortions shows their average, and one on another of the host's sites may differ.", "approximate_point_group": "C2v", "shells": [{"nucleus": "¹³C", "count": 1, "role": "the defect's own and the one with the most spin in HSE06", "place_Å": "-0.70 0.42 0.00", "neighbours": "2 N at 1.32 Å", "spin_on_each_atom": {"HSE06": 0.582, "DD-PBE0": 0.585, "r²SCAN": 0.585, "PBEsol": 0.538}, "spin_in_its_sphere_in_HSE06": {"s": 0.089, "p": 0.313}, "isotropic_a_MHz": {"HSE06": 602, "DD-PBE0": 606, "r²SCAN": 633, "PBEsol": 542}, "core's_part_of_a_in_HSE06_MHz": -54.6, "axial_b_MHz": {"HSE06": 54.2, "DD-PBE0": 54.6, "r²SCAN": 55.3, "PBEsol": 48.6}, "principal_values_in_HSE06_MHz": [711, 556, 541], "axis_of_b_in_HSE06": "0.87 -0.50 0.00"}, {"nucleus": "¹¹B", "count": 2, "place_Å": "0.84 -1.75 -0.01", "from_the_nearest_atom_with_the_most_spin_Å": 2.66, "neighbours": "2 N at 1.42 to 1.47 Å", "spin_on_each_atom": {"HSE06": 0.132, "DD-PBE0": 0.131, "r²SCAN": 0.133, "PBEsol": 0.142}, "spin_in_its_sphere_in_HSE06": {"s": 0.023, "p": 0.058}, "isotropic_a_MHz": {"HSE06": 110, "DD-PBE0": 110, "r²SCAN": 119, "PBEsol": 115}, "core's_part_of_a_in_HSE06_MHz": -6.92, "axial_b_MHz": {"HSE06": 8.35, "DD-PBE0": 8.33, "r²SCAN": 8.65, "PBEsol": 8.47}, "principal_values_in_HSE06_MHz": [127, 102, 101], "axis_of_b_in_HSE06": "0.17 0.99 0.00", "quadrupole_coupling_eQVzz/h_MHz": {"HSE06": 3.49, "DD-PBE0": 3.51, "r²SCAN": 3.49, "PBEsol": 3.23}, "η_in_HSE06": 0.53}, {"nucleus": "¹¹B", "count": 2, "place_Å": "-3.11 0.39 -0.01", "from_the_nearest_atom_with_the_most_spin_Å": 2.42, "neighbours": "3 N at 1.42 to 1.48 Å", "spin_on_each_atom": {"HSE06": 0.025, "DD-PBE0": 0.025, "r²SCAN": 0.027, "PBEsol": 0.025}, "spin_in_its_sphere_in_HSE06": {"s": 0.006, "p": 0.019}, "isotropic_a_MHz": {"HSE06": 26.0, "DD-PBE0": 26.1, "r²SCAN": 28.8, "PBEsol": 24.6}, "core's_part_of_a_in_HSE06_MHz": -2.82, "axial_b_MHz": {"HSE06": 3.09, "DD-PBE0": 3.09, "r²SCAN": 3.25, "PBEsol": 3.06}, "principal_values_in_HSE06_MHz": [32.2, 22.9, 22.9], "axis_of_b_in_HSE06": "0.89 -0.46 0.00", "quadrupole_coupling_eQVzz/h_MHz": {"HSE06": 3.62, "DD-PBE0": 3.64, "r²SCAN": 3.65, "PBEsol": 3.35}, "η_in_HSE06": 0.39}, {"nucleus": "¹⁴N", "count": 2, "place_Å": "-1.80 -0.30 0.00", "from_the_nearest_atom_with_the_most_spin_Å": 1.32, "neighbours": "1 C at 1.32 Å and 2 B at 1.48 to 1.50 Å", "spin_on_each_atom": {"HSE06": 0.019, "DD-PBE0": 0.019, "r²SCAN": 0.016, "PBEsol": 0.024}, "spin_in_its_sphere_in_HSE06": {"s": 0.004, "p": 0.009}, "isotropic_a_MHz": {"HSE06": 11.6, "DD-PBE0": 11.5, "r²SCAN": 12.5, "PBEsol": 12.1}, "core's_part_of_a_in_HSE06_MHz": -0.62, "axial_b_MHz": {"HSE06": 3.14, "DD-PBE0": 3.14, "r²SCAN": 3.29, "PBEsol": 2.92}, "principal_values_in_HSE06_MHz": [17.8, 10.1, 6.73], "axis_of_b_in_HSE06": "1.00 -0.06 0.00", "quadrupole_coupling_eQVzz/h_MHz": {"HSE06": 1.43, "DD-PBE0": 1.45, "r²SCAN": 1.43, "PBEsol": 1.2}, "η_in_HSE06": 0.25}, {"nucleus": "¹⁴N", "count": 2, "place_Å": "2.00 -2.58 0.00", "from_the_nearest_atom_with_the_most_spin_Å": 4.03, "neighbours": "3 B at 1.42 to 1.45 Å", "spin_on_each_atom": {"HSE06": 0.02, "DD-PBE0": 0.02, "r²SCAN": 0.021, "PBEsol": 0.021}, "spin_in_its_sphere_in_HSE06": {"s": 0.004, "p": 0.013}, "isotropic_a_MHz": {"HSE06": 10.6, "DD-PBE0": 10.6, "r²SCAN": 11.7, "PBEsol": 10.3}, "core's_part_of_a_in_HSE06_MHz": -0.85, "axial_b_MHz": {"HSE06": 1.51, "DD-PBE0": 1.51, "r²SCAN": 1.6, "PBEsol": 1.57}, "principal_values_in_HSE06_MHz": [13.6, 9.38, 8.78], "axis_of_b_in_HSE06": "-0.59 0.81 0.00", "quadrupole_coupling_eQVzz/h_MHz": {"HSE06": -0.37, "DD-PBE0": -0.36, "r²SCAN": -0.42, "PBEsol": -0.47}, "η_in_HSE06": 0.23}, {"nucleus": "¹¹B", "count": 2, "place_Å": "-1.75 -1.80 0.00", "from_the_nearest_atom_with_the_most_spin_Å": 2.45, "neighbours": "3 N at 1.44 to 1.50 Å", "spin_on_each_atom": {"HSE06": 0.008, "DD-PBE0": 0.008, "r²SCAN": 0.008, "PBEsol": 0.008}, "spin_in_its_sphere_in_HSE06": {"s": 0.002, "p": 0.007}, "isotropic_a_MHz": {"HSE06": 6.66, "DD-PBE0": 6.74, "r²SCAN": 7.38, "PBEsol": 6.71}, "core's_part_of_a_in_HSE06_MHz": -1.18, "axial_b_MHz": {"HSE06": 1.75, "DD-PBE0": 1.75, "r²SCAN": 1.75, "PBEsol": 1.72}, "principal_values_in_HSE06_MHz": [10.2, 5.36, 4.46], "axis_of_b_in_HSE06": "0.27 0.96 0.00", "quadrupole_coupling_eQVzz/h_MHz": {"HSE06": 3.62, "DD-PBE0": 3.64, "r²SCAN": 3.64, "PBEsol": 3.35}, "η_in_HSE06": 0.4}, {"nucleus": "¹¹B", "count": 1, "place_Å": "3.26 -1.90 0.00", "from_the_nearest_atom_with_the_most_spin_Å": 4.59, "neighbours": "3 N at 1.42 to 1.44 Å", "spin_on_each_atom": {"HSE06": 0.001, "DD-PBE0": 0.001, "r²SCAN": 0.001, "PBEsol": 0.002}, "spin_in_its_sphere_in_HSE06": {"s": 0.001}, "isotropic_a_MHz": {"HSE06": 7.82, "DD-PBE0": 7.79, "r²SCAN": 7.91, "PBEsol": 8.81}, "core's_part_of_a_in_HSE06_MHz": 0.24, "axial_b_MHz": {"HSE06": 0.96, "DD-PBE0": 0.96, "r²SCAN": 1.01, "PBEsol": 0.97}, "principal_values_in_HSE06_MHz": [9.74, 7.1, 6.62], "axis_of_b_in_HSE06": "0.87 -0.50 0.00", "quadrupole_coupling_eQVzz/h_MHz": {"HSE06": 3.9, "DD-PBE0": 3.92, "r²SCAN": 3.93, "PBEsol": 3.64}, "η_in_HSE06": 0.12}, {"nucleus": "¹¹B", "count": 2, "place_Å": "4.46 0.29 0.00", "from_the_nearest_atom_with_the_most_spin_Å": 5.16, "neighbours": "3 N at 1.44 to 1.45 Å", "spin_on_each_atom": {"HSE06": 0.006, "DD-PBE0": 0.006, "r²SCAN": 0.007, "PBEsol": 0.007}, "spin_in_its_sphere_in_HSE06": {"s": 0.002, "p": 0.005}, "isotropic_a_MHz": {"HSE06": 7.54, "DD-PBE0": 7.52, "r²SCAN": 8.4, "PBEsol": 7.64}, "core's_part_of_a_in_HSE06_MHz": -0.62, "axial_b_MHz": {"HSE06": 0.99, "DD-PBE0": 0.98, "r²SCAN": 1.05, "PBEsol": 1.04}, "principal_values_in_HSE06_MHz": [9.51, 6.6, 6.5], "axis_of_b_in_HSE06": "0.86 0.51 0.00", "quadrupole_coupling_eQVzz/h_MHz": {"HSE06": 3.73, "DD-PBE0": 3.75, "r²SCAN": 3.76, "PBEsol": 3.46}, "η_in_HSE06": 0.09}], "agreement_between_methods": {"about": "Each is against HSE06. The overlap is 1 − Σ|s − s′|/Σ(|s| + |s′|) over all atoms, and is 1 where their spins are the same. The counts and the mean are over the shells above that have a principal value of 5 MHz or more in HSE06, and the mean is of the changes' sizes, in the principal value whose axis lies nearest to that of HSE06's largest. DD-PBE0 has nearly HSE06's share of exact exchange in this host, so their agreement is little test.", "DD-PBE0": {"overlap_of_the_atoms'_spins": 1.0, "shells_with_the_same_sign_of_a": "8 of 8", "same_strongest_shell": true, "mean_change_in_the_largest_principal_value_percent": 0}, "r²SCAN": {"overlap_of_the_atoms'_spins": 0.99, "shells_with_the_same_sign_of_a": "8 of 8", "same_strongest_shell": true, "mean_change_in_the_largest_principal_value_percent": 7}, "PBEsol": {"overlap_of_the_atoms'_spins": 0.96, "shells_with_the_same_sign_of_a": "8 of 8", "same_strongest_shell": true, "mean_change_in_the_largest_principal_value_percent": 4}}, "host_crystal": {"space_group": "P6_3/mmc", "primitive_cell_Å": ["2.5040 0.0000 0.0000", "-1.2520 2.1685 0.0000", "0.0000 0.0000 6.6610"], "supercell_matrix": [[-2, 3, -1], [-2, 3, 1], [5, 3, -1]], "nearest_image_Å": 12.8}, "run_times": ["a rough start in PBEsol or PBEsol+U, an HSE06 relaxation, and the couplings in HSE06 and then in the three other methods, in VASP (167 atoms): 2,150 s on 16 vCPUs (AMD EPYC)."]}